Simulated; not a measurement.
{"material": "amorphous Ge₂₅Sb₁₆Se₅₉", "family": "infrared chalcogenide glasses", "design": {"base": "Se", "second": "Sb", "second_percent": 16, "third": "Ge", "third_percent": 25, "fourth": null, "fourth_percent": 0}, "nominal_atomic_percent": {"Ge": 25.0, "Sb": 16.0, "Se": 59.0}, "method": "One cell of this glass, which learned potentials quenched from the melt and DFT then relaxed. One cell's values scatter about the glass's. The melts were cooled under a load, which was chosen to bring six trial glasses near their measured densities. So fast a quench leaves more disorder than a real glass has, and the composition may really crystallise or unmix. The cells were relaxed in r²SCAN+rVV10 at one k-point, without spin, first by VASP and then more tightly by our DFT code, which moved this cell's atoms by up to 0.52 Å. The density, the neighbours, the spectrum and HSE06's levels are our DFT code's, of the cells as it left them. The moduli, the formation energy and any dielectric constant are VASP's, of the cells as VASP had left them. A cell counts as relaxed if no force is over 0.15 eV/Å. A learned potential proposes how the ions follow a strain or a field, and directions in which it slides are pinned. That can leave one cell's modulus a fifth too high. The moduli are Voigt's averages, an upper bound. Neighbours are counted within 0.4 Å of the sum of their covalent radii but not across four-membered rings, and their means are over the atoms. The mean bond length averages each kind of bond's median. The formation energy is from the elements' crystals and molecules, whose runs had their own cutoff and k-meshes, with no correction. The electrons' responses are plain r²SCAN's. The spectrum is our DFT code's, of independent electrons on a 2×2×2 mesh, with the empty bands raised by HSE06's shift. Tauc's line is fitted where α is 100,000 to 400,000 per cm. The index is at 1550 nm, from that spectrum alone. The index leaves out the defects' absorption, below the Tauc gap or under 0.25 eV in r²SCAN. From that cut up to the foot of the range of Tauc's fit, or to 0.2 eV above the cut if that is higher, ε₂ is capped by a curve of Tauc's form, (1 − cut/E)², which is scaled to meet the spectrum there, so that ε₂ falls to zero with no step. That shape is a choice. The cut, and the share of ε₂ that the cap keeps, are the whole glass's. A nearly gapless cell's index can be a fifth from the others'. In plain r²SCAN this cell's gap is 0.31 eV at Γ, but it has none on the spectrum's mesh, so a gap at Γ overstates its band gap.", "check_against_measurements": {"summary": "Against measurements on chalcogenide films and glasses, this method's mean error, and its root-mean-square error in a change, were: density 3% low and 4% (32 cases, and 1 with no value); Young's modulus 14% low and 20% (32 cases); index 7% high and 11% (18 cases); dielectric constant κ 4% high and 24% (8 cases, and 2 with no value); Tauc gap 22% low and 29% (27 cases). Over amorphous materials of all sorts, they were 1% high and 2% for 50 bond lengths, and 1% high and 13% for 53 coordination numbers. Between like materials the Tauc gap did no better than predicting no change. There were too few cases to judge dielectric constant κ. No formation energy or thermal conductivity was compared. The check didn't have the cap on the spectrum, or our DFT code's relaxation, spectra and levels, so the errors with those are untested.", "properties": {"density": {"bar": "met", "least_change_taken_as_resolved": "10%"}, "Young's modulus": {"bar": "missed, with an error in a change of 20%, against a bar of 13% and 44% for predicting no change", "least_change_taken_as_resolved": "22%"}, "refractive index": {"bar": "missed, with an error in a change of 11%, against a bar of 3.5% and 22% for predicting no change", "least_change_taken_as_resolved": "13%"}, "mean bond length": {"bar": "missed, with an error in a change of 2.7% among films, against a bar of 2% and 22% for predicting no change", "least_change_taken_as_resolved": "4%"}, "mean coordination number": {"bar": "missed, with an error in a change of 13% (15% among films), against a bar of 10% and 69% for predicting no change", "least_change_taken_as_resolved": "17%"}}, "failed": {"Tauc gap, between like materials": "an error in a change of 29%, against a bar of 9% and 24% for predicting no change"}}, "atoms_in_the_cell": {"Ge": 25, "Sb": 16, "Se": 59}, "density_g_per_cm3": 4.875, "youngs_modulus_gpa": null, "mean_coordination": 2.66, "mean_bond_length_angstrom": 2.492, "formation_energy_ev_per_atom": -0.177, "refractive_index": 2.996, "tauc_gap_ev": 1.37, "bulk_modulus_gpa": null, "shear_modulus_gpa": null, "hse06_gap_between_levels_at_gamma_ev": 0.433, "failures": ["It gave no response to a field. As VASP had left it, its gap in r²SCAN is under 0.25 eV, which is too narrow for a finite field."], "structure_from_the_learned_potential": {"cubic_cell_side_angstrom": 14.27, "positions_angstrom": {"Ge": [[14.105, 2.449, 5.096], [6.485, 1.174, 12.626], [13.118, 13.094, 13.96], [10.643, 13.21, 2.103], [12.455, 9.193, 3.923], [4.87, 11.515, 3.587], [9.388, 9.431, 8.626], [4.672, 12.407, 12.097], [1.043, 7.025, 6.207], [5.646, 7.175, 2.703], [13.998, 12.561, 10.586], [7.998, 4.463, 3.506], [1.28, 10.081, 3.772], [3.75, 12.591, 9.763], [6.51, 4.38, 0.3], [3.44, 5.937, 9.725], [1.374, 11.137, 12.292], [10.642, 10.501, 13.767], [0.093, 3.761, 13.106], [4.305, 7.023, 13.831], [2.926, 1.836, 7.143], [10.344, 8.049, 11.826], [11.261, 4.551, 11.731], [6.725, 6.881, 8.987], [2.247, 5.257, 4.893]], "Sb": [[2.421, 4.699, 1.388], [11.922, 5.293, 4.189], [7.069, 0.126, 2.445], [6.836, 3.477, 9.685], [11.879, 12.021, 7.514], [1.519, 11.355, 7.232], [10.639, 1.954, 4.018], [3.684, 8.474, 11.604], [10.198, 0.88, 10.385], [9.484, 6.71, 1.54], [3.172, 0.883, 3.496], [2.271, 0.969, 12.224], [7.752, 11.642, 5.818], [7.383, 12.581, 8.678], [13.782, 4.927, 9.184], [4.711, 5.296, 6.087]], "Se": [[11.101, 12.598, 12.798], [10.903, 3.335, 9.667], [2.303, 9.129, 5.789], [6.955, 13.166, 12.286], [1.116, 7.011, 8.677], [8.363, 2.507, 12.006], [8.086, 5.367, 7.928], [12.063, 3.145, 13.442], [12.943, 6.179, 11.309], [9.22, 4.089, 1.493], [4.214, 3.831, 8.263], [13.715, 10.344, 8.414], [2.962, 10.95, 2.314], [9.388, 9.611, 6.268], [9.442, 5.902, 12.481], [4.586, 7.338, 7.932], [6.588, 7.283, 0.342], [13.75, 11.349, 4.596], [5.014, 10.256, 13.004], [13.776, 3.748, 3.145], [12.168, 8.773, 13.194], [5.704, 10.066, 5.288], [3.305, 13.433, 13.76], [0.081, 11.165, 0.089], [0.588, 5.794, 14.185], [10.506, 10.817, 1.878], [4.822, 2.028, 11.227], [10.24, 11.485, 9.488], [9.095, 0.245, 0.859], [6.075, 5.661, 10.964], [8.753, 9.682, 12.569], [13.861, 0.246, 12.224], [5.08, 13.84, 8.28], [10.225, 13.656, 4.392], [8.642, 6.668, 4.088], [0.138, 8.432, 2.62], [1.671, 13.741, 9.46], [4.042, 4.629, 13.558], [5.79, 1.662, 0.628], [1.351, 2.204, 0.186], [1.187, 3.719, 6.618], [4.415, 13.386, 4.935], [0.95, 0.38, 4.824], [12.039, 2.142, 6.224], [3.225, 7.319, 1.709], [3.32, 10.414, 8.958], [5.685, 4.56, 2.752], [8.67, 0.638, 8.289], [12.757, 14.226, 1.725], [1.235, 8.708, 12.26], [8.358, 2.734, 5.074], [4.384, 2.425, 5.228], [10.881, 7.825, 9.479], [12.903, 7.219, 5.887], [6.411, 11.967, 1.808], [12.642, 14.063, 8.947], [1.029, 3.519, 10.83], [7.209, 9.159, 9.552], [12.032, 6.565, 1.967]]}}, "structure_relaxed_by_dft": {"cubic_cell_side_angstrom": 14.209, "positions_angstrom": {"Ge": [[13.973, 2.44, 4.86], [6.403, 1.243, 12.616], [13.125, 13.157, 13.986], [10.485, 13.166, 2.096], [12.367, 9.196, 3.956], [4.89, 11.501, 3.685], [9.445, 9.26, 8.749], [4.664, 12.428, 12.055], [1.024, 6.945, 6.105], [5.745, 7.392, 2.351], [14.118, 12.49, 10.68], [7.923, 4.533, 3.522], [1.229, 10.107, 3.915], [3.822, 12.688, 9.736], [6.458, 4.377, 0.193], [2.754, 4.889, 9.742], [1.497, 11.171, 12.344], [10.721, 10.513, 13.719], [0.08, 3.866, 13.045], [4.166, 6.938, 13.614], [2.842, 1.867, 6.73], [10.423, 7.979, 11.888], [11.28, 4.454, 11.874], [6.716, 6.758, 8.848], [2.346, 5.29, 4.705]], "Sb": [[2.382, 4.702, 1.531], [11.729, 5.357, 4.264], [7.034, 0.167, 2.484], [6.887, 3.341, 9.796], [11.774, 11.984, 7.636], [1.588, 11.455, 7.363], [10.448, 1.926, 3.981], [3.652, 8.412, 11.34], [10.32, 0.753, 10.001], [9.388, 6.779, 1.576], [3.072, 0.562, 3.242], [2.157, 1.339, 12.849], [7.727, 11.32, 5.852], [7.318, 12.477, 8.589], [13.544, 4.819, 8.943], [4.786, 5.39, 6.082]], "Se": [[11.151, 12.63, 12.765], [10.85, 3.329, 9.742], [2.262, 9.115, 5.868], [6.932, 13.175, 12.291], [1.222, 6.76, 8.574], [8.266, 2.56, 12.035], [8.127, 5.37, 7.731], [11.941, 3.176, 13.699], [13.254, 5.833, 11.397], [9.194, 4.151, 1.544], [4.219, 3.655, 7.982], [13.736, 10.422, 8.556], [2.854, 11.131, 2.495], [9.518, 9.449, 6.389], [9.473, 5.921, 12.597], [4.721, 7.394, 7.68], [6.511, 7.21, 14.141], [13.6, 11.343, 4.696], [4.93, 10.185, 12.8], [13.526, 3.853, 3.022], [12.234, 8.746, 13.241], [5.641, 9.858, 5.222], [3.291, 13.367, 13.778], [0.152, 11.24, 0.21], [0.548, 5.851, 0.2], [10.389, 10.779, 1.875], [4.806, 2.016, 11.077], [10.262, 11.319, 9.652], [9.011, 0.296, 0.815], [6.022, 5.571, 10.818], [8.855, 9.682, 12.506], [13.888, 0.408, 12.269], [5.209, 13.92, 8.269], [9.831, 13.59, 4.346], [8.679, 6.678, 4.202], [0.151, 8.461, 2.692], [1.668, 13.666, 9.383], [3.946, 4.497, 13.539], [5.674, 1.699, 0.69], [1.313, 2.102, 0.96], [1.125, 3.782, 6.328], [4.562, 13.425, 4.985], [0.819, 0.322, 4.612], [11.981, 2.014, 6.112], [3.307, 7.454, 1.61], [3.545, 10.485, 8.862], [5.684, 4.778, 2.659], [8.774, 0.327, 7.881], [12.623, 14.165, 1.861], [1.231, 8.759, 11.993], [8.233, 2.776, 5.091], [4.005, 2.56, 4.625], [11.001, 7.673, 9.578], [12.786, 7.192, 5.961], [6.385, 11.938, 1.857], [12.594, 14.107, 8.98], [1.033, 3.052, 9.706], [7.292, 8.961, 9.671], [11.908, 6.692, 2.054]]}}, "structure_as_vasp_had_left_it": {"cubic_cell_side_angstrom": 14.214, "positions_angstrom": {"Ge": [[13.969, 2.423, 4.922], [6.4, 1.219, 12.615], [13.135, 13.158, 13.985], [10.486, 13.16, 2.076], [12.335, 9.19, 3.916], [4.892, 11.522, 3.722], [9.457, 9.255, 8.725], [4.663, 12.406, 12.047], [0.963, 6.961, 6.076], [5.741, 7.382, 2.365], [14.112, 12.501, 10.679], [7.93, 4.533, 3.511], [1.197, 10.124, 3.901], [3.795, 12.679, 9.733], [6.46, 4.343, 0.184], [3.073, 5.267, 9.581], [1.499, 11.153, 12.335], [10.715, 10.5, 13.712], [0.044, 3.827, 13.077], [4.165, 6.911, 13.632], [2.889, 1.881, 6.766], [10.416, 7.965, 11.869], [11.258, 4.429, 11.877], [6.717, 6.757, 8.844], [2.307, 5.257, 4.713]], "Sb": [[2.384, 4.674, 1.541], [11.697, 5.336, 4.246], [7.053, 0.153, 2.495], [6.933, 3.307, 9.787], [11.756, 12.034, 7.631], [1.564, 11.472, 7.353], [10.452, 1.928, 3.975], [3.621, 8.355, 11.354], [10.317, 0.77, 10.117], [9.404, 6.752, 1.528], [3.041, 0.58, 3.223], [2.204, 1.299, 12.844], [7.735, 11.357, 5.893], [7.336, 12.48, 8.652], [13.743, 4.778, 9.025], [4.794, 5.463, 6.005]], "Se": [[11.16, 12.623, 12.764], [10.824, 3.329, 9.748], [2.232, 9.123, 5.843], [6.934, 13.154, 12.296], [1.138, 6.892, 8.54], [8.277, 2.535, 12.043], [8.111, 5.422, 7.648], [11.876, 3.141, 13.708], [13.21, 5.819, 11.441], [9.201, 4.114, 1.538], [4.339, 3.69, 7.89], [13.707, 10.455, 8.545], [2.847, 11.171, 2.52], [9.538, 9.471, 6.365], [9.455, 5.902, 12.574], [4.617, 7.336, 7.786], [6.509, 7.209, 14.157], [13.558, 11.344, 4.677], [4.918, 10.159, 12.779], [13.551, 3.827, 3.07], [12.221, 8.72, 13.241], [5.615, 9.912, 5.319], [3.288, 13.323, 13.788], [0.151, 11.232, 0.2], [0.548, 5.821, 0.216], [10.38, 10.765, 1.866], [4.835, 2.01, 11.045], [10.26, 11.316, 9.65], [9.007, 0.282, 0.791], [6.082, 5.552, 10.83], [8.85, 9.673, 12.481], [13.898, 0.418, 12.276], [5.198, 13.869, 8.244], [9.805, 13.591, 4.326], [8.694, 6.69, 4.161], [0.137, 8.463, 2.674], [1.653, 13.698, 9.383], [3.95, 4.468, 13.542], [5.663, 1.68, 0.679], [1.286, 2.093, 0.927], [1.122, 3.763, 6.404], [4.616, 13.513, 4.942], [0.823, 0.312, 4.655], [11.955, 1.98, 6.134], [3.298, 7.439, 1.62], [3.465, 10.468, 8.887], [5.687, 4.764, 2.647], [8.755, 0.374, 7.989], [12.63, 14.162, 1.86], [1.211, 8.733, 12.026], [8.239, 2.787, 5.097], [3.969, 2.589, 4.617], [11.001, 7.656, 9.56], [12.725, 7.177, 5.939], [6.417, 11.908, 1.904], [12.573, 14.137, 9.013], [1.416, 3.315, 9.933], [7.282, 8.977, 9.622], [11.925, 6.654, 2.026]]}}, "notes_on_the_results": {"why_null": "Values of youngs_modulus_gpa, bulk_modulus_gpa and shear_modulus_gpa that aren't known to be sound are left out."}, "run_times": ["melt and quench on a learned NEP in LAMMPS, and an anneal on PET-MAD-S 1.6, 6 runs (100 atoms): 835 to 987 s each on 4 vCPUs (AMD EPYC, Intel Xeon).", "r²SCAN+rVV10 relaxation in our DFT code, 6 runs (100 atoms): 71 to 140 s each on 8 vCPUs (AMD EPYC).", "r²SCAN optical spectrum and HSE06 levels in our DFT code, 6 runs (100 atoms): 121 to 287 s each on 16 vCPUs (AMD EPYC, Intel Xeon)."]}